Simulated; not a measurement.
{"step": "Cu(dmap)2* → Cu(dmap)* + dmap*", "covered_by": "H*, 30 in the cell, or 16.4 a nm²", "abbreviations": {"dmap": "1-dimethylamino-2-propoxide, C5H12NO"}, "face": "θ-CuAl₂(001)", "about": "Part of a network of reactions for the thermal atomic layer deposition of CuAl2 on itself. The slab was cut from the crystal at rev-vdW-DF2's lattice (a = 6.044, c = 4.870 Å), and is 7.1 Å thick, with its lowest 55% of atoms held and Al outermost. In rev-vdW-DF2 it had the lowest surface energy of 29 endings of 9 low-index faces that aren't polar, each in its smallest cell, at chemical potentials midway between those of the film's equilibria with its two neighbouring solids. In rev-vdW-DF2's tests of this slab with Cl, CO and an adatom, a finer k-mesh than the energies' moved an energy of adsorption by up to 0.07 eV (5.8%), a wider cell (where the site was the same) by 0.02 eV (1.8%), and more held layers by 0.10 eV (8.0%), where the percentages are of those energies' mean size. The film is taken to be this form of the crystal, though it may grow in another, or be amorphous.", "method": "Plane-wave PAW DFT in our DFT code. rev-vdW-DF2 made the structures and vibrations, from starts that learned potentials proposed, and r²SCAN+rVV10, optB88-vdW and RPBE are single points on those structures. optB88-vdW is close kin to rev-vdW-DF2, so their agreement shows little. RPBE has no dispersion, so it binds large fragments too weakly, to the slab and to each other. A star marks what is adsorbed. Energies are electronic, with no zero-point energy unless they say so. PET-MAD ran with D3 dispersion. The slab is Al80Cu30, with its lowest 60 atoms held, in a cell of 1.83 nm² by 25 Å, with a dipole correction. Its k-mesh is 2×2 shifted for structures and 3×3 for energies, which are extrapolated from a Gaussian smearing of 0.2 eV. Each energy had a search for lower electronic states. rev-vdW-DF2's also tested for a magnet, and the other methods have spin only where it found one. In a bond or a structure the slab's atoms are marked (s) and the layer's (l), and z is from the slab's highest atom under the layer alone. Atoms count as bonded within 1.22 times the sum of their covalent radii plus 0.1 Å, and hollows of different stacking aren't told apart. Wavenumbers are with the slab held still, so by the reduced mass the stretch of a bond to one of its atoms is too low, by up to about half where that atom is much the lighter. The layer is held still too, so the stretch of a heavy atom's bond to one of its light atoms can be several times too low. The layer's copies are spectators, and whatever the equation names is added to them. Every structure has that same count, which stay whole on the slab but are arranged anew, and its energy is taken against the layer alone, as its own search arranged it, which needn't be the lowest way. What is added can squeeze the spectators into the rest of a small cell, which can cost more than on a wide face at this coverage. Only a metal atom that is added, bare or in a complex, may bond to spectators, and not if one of its ligands is their like. Any other bond to one counts as another species, and so as another step. Whether such a layer would form, or last at a process's temperature, isn't tested here. Each reactant and product is at its lowest found, in a cell of its own with the whole layer. But Cu(dmap)2* was sought by landing the free molecule, so a lower form may lie behind a barrier. A path may pass through such a form, and the values still count from the given one.", "the_layer_alone_in_rev-vdW-DF2": {"copies_by_their_bonds": {"H to 1 Al": 14, "H to 2 Al": 14, "H to 1 Al and 1 Cu": 2}, "copies_under_a_slab_atom": 4, "it_rebuilds_the_face": "It moves atoms of the slab by up to about 1.4 Å."}, "search": "The learned potential PET-MAD began 32 scans, tried tops in 80 further arrangements of the spectators, and refined the lowest. A further search put DFT's top on the clean face among the spectators. Another search began from a low pose of Cu(dmap)2* that DFT had relaxed, and DFT also tried pulling that apart. DFT tried only the lowest few paths, and a lower one may exist. Moves between sites, of the spectators too, are taken to be faster than the step.", "known_errors": ["Against 15 barriers of small molecules on Ru, Rh, Ir and NiAl, derived from measurements (three are those of functionals that match molecular beams, one of them RPBE), the mean absolute error was 0.41 eV (46% of the mean size) in rev-vdW-DF2, 0.50 (55%) in r²SCAN+rVV10, 0.35 (39%) in optB88-vdW and 0.16 (18%) in RPBE. On average rev-vdW-DF2 put the 7 from the gas 0.56 eV (77%) too low, the 5 splittings on the surface 0.29 eV (31%) too low and the 3 recombinations 0.28 eV (22%) too high. In rev-vdW-DF2, 29 differences between them of over 0.2 eV (0.87 on average) were 58% off, and 86% had the right sign. So rev-vdW-DF2 missed our pass mark (0.2 eV and 25%, with differences under 50% off and 85% right in sign). RPBE met it. Trends between faces are barely tested. No measured case had a halogen, a precursor or a large ligand, or was on Mo or a silicide.", "In all 26 whole reactions that were checked against tabulated enthalpies (of metal halides, carbonyls and RuO₄), all four methods put the way from the gaseous precursor to the film too far uphill, by a mean 1.6 to 1.9 eV a molecule (47% to 57% of the mean size). Their spread doesn't show this error, and how it's shared among the steps is unknown.", "That check is of clean faces. Among spectators only two values were checked, water's binding among O on Ru and CO's barrier to burning among O on Rh (with 0.44 of a layer, against the measured 0.5), and the mean absolute error was 0.18 eV (20% of the mean size) in rev-vdW-DF2, 0.33 (37%) in r²SCAN+rVV10, 0.18 (21%) in optB88-vdW and 0.27 (30%) in RPBE. These are too few for a pass.", "A lower arrangement may exist. A fragment that is no step's reactant has seldom had such a start.", "Of 161 random states and tops on covered faces, a search twice as long from another seed found one lower by over 0.1 eV for 29 (18%), by 1.12 eV at most, and only a higher one for 25. It found one for 1 of the 2 that had none.", "In 14 random cases with no spin in the narrower cells, VASP's r²SCAN+rVV10 gave the saddles' heights over their two ends within 0.008 eV of this program's on average (1.0% of their mean size), and 0.04 eV at worst."], "outcome": "The top is a saddle that was converged on DFT's forces, with a negative curvature along its mode. DFT relaxations from its two sides gave the structures before and after it. Those could stop at 0.05 eV/Å, so either may be a shelf and no true minimum. The Cu–O distance is already 2.28 Å in the minimum before this saddle, as such a bond is stretched in the reactant too.", "top_above_the_reactants_eV": {"covered": {"r²SCAN+rVV10": 0.28}, "clean": {"rev-vdW-DF2": 0.18, "r²SCAN+rVV10": 0.24, "optB88-vdW": 0.15, "RPBE": 0.06}}, "top_above_the_free_molecule_eV": {"covered": {"r²SCAN+rVV10": -4.23, "optB88-vdW": -3.89, "RPBE": -0.82, "signs": "agree"}, "clean": {"rev-vdW-DF2": -4.66, "r²SCAN+rVV10": -4.82, "optB88-vdW": -4.87, "RPBE": -2.59}}, "rise_of_the_top_from_the_clean_face_eV": {"r²SCAN+rVV10": 0.58, "optB88-vdW": 0.98, "RPBE": 1.77, "signs": "agree"}, "entrance": "PET-MAD pressed the molecule through the layer onto the slab and lifted it off in several ways, and DFT relaxed only the highest point of the lowest one or two, with the height of its centre held and springs that keep its bonds from stretching far, which can raise it. A point whose layer then moved by over 0.8 Å is passed over, so the easiest way in may be lower. It lay 3.7 Å from the slab, and at -0.75 eV against the free molecule in rev-vdW-DF2. So no clear barrier over the gas was seen, but the potential may hide one further in.", "rates": {"about": "By transition-state theory, at kT/h over the highest in free energy of the top and the two sides, with no tunnelling, diffusion or count of equivalent paths. Where two fragments meet, a constant is per site, and is to be multiplied by both coverages. The adsorbate's atoms vibrate harmonically on a rigid slab, with imaginary modes and those under 50 cm⁻¹ raised to that, which understates the entropy of what is loosely bound. They leave out the layer's own vibrations and the entropy of its arrangements. The products apart have no energy here, so no rise to them is counted.", "°C": [200, 300, 400], "forward": {"rev-vdW-DF2_zero_point_change_to_the_top_eV": -0.01, "rev-vdW-DF2_prefactor_over_the_top_at_300_°C_per_s": "4.6e+12", "log10_rate_constant_per_s": {"rev-vdW-DF2": [11.5, 11.8, 11.9], "r²SCAN+rVV10": [9.7, 10.3, 10.6], "optB88-vdW": [11.8, 12.0, 12.1], "RPBE": [12.7, 12.7, 12.7], "range": [3.0, 2.4, 2.1], "range_without_RPBE": [2.1, 1.7, 1.5]}}, "from_the_gas": {"about": "Of an ideal gas that is trapped at every collision, and then either leaves or takes this step, on 15 sites a nm². It assumes a free way to where the path begins, which may be a ready hole in the layer, so the real chance may be orders of magnitude lower.", "collisions_per_site_and_s_at_10_Pa": [4900.0, 4500.0, 4100.0], "log10_chance_per_collision_if_the_way_in_is_free": {"rev-vdW-DF2": [0.0, 0.0, 0.0], "r²SCAN+rVV10": [0.0, 0.0, 0.0], "optB88-vdW": [0.0, 0.0, 0.0], "RPBE": [-0.9, -2.0, -2.9], "range": [0.9, 2.0, 2.9], "range_without_RPBE": [0.0, 0.0, 0.0]}}}, "in_rev-vdW-DF2": {"apart": {"Cu(dmap)2*": "Cu to 4 Al and 1 Cu; O to 1 Al; N to 1 Al; O to 2 Al; Cu to a spectator's H"}, "along_the_path": {"before": {"eV_against_the_top_on_the_structures_mesh": -0.25, "parting_Cu1–O8_Å": 2.28, "bonded": "Cu to 4 Al and 1 Cu; O to 1 Al; N to 1 Al; O to 2 Al; Cu to a spectator's H"}, "top": {"eV_against_the_top_on_the_structures_mesh": 0.0, "parting_Cu1–O8_Å": 3.17, "bonded": "Cu to 4 Al and 1 Cu; O to 1 Al; N to 1 Al; O to 2 Al; Cu to a spectator's H"}, "after": {"eV_against_the_top_on_the_structures_mesh": -0.28, "parting_Cu1–O8_Å": 3.61, "bonded": "Cu to 4 Al and 1 Cu; O to 2 Al (×2); N to 1 Al; Cu to a spectator's H"}}, "at_the_top": {"bonds_to_the_slab_Å": {"Cu1–Cu(s)": [2.41], "Cu1–Al(s)": [2.53, 2.62, 2.86, 2.89], "O8–Al(s)": [1.75], "N12–Al(s)": [2.16], "O27–Al(s)": [1.88, 1.91]}, "own_bonds_Å": {"C2–C6": 1.53, "C6–O8": 1.4, "C6–C9": 1.54, "C9–N12": 1.51, "N12–C13": 1.49, "N12–C17": 1.49, "C21–C25": 1.52, "C25–O27": 1.46, "C25–C28": 1.53, "Cu1–N31": 2.09, "C28–N31": 1.49, "N31–C32": 1.48, "N31–C36": 1.49}, "bader_charge_e": -1.67, "bader_charges_e": {"Cu1": 0.01, "C2": 0.02, "C6": 0.58, "O8": -1.4, "C9": 0.26, "N12": -1.08, "C13": 0.28, "C17": 0.27, "C21": 0.02, "C25": 0.44, "O27": -1.45, "C28": 0.28, "N31": -0.93, "C32": 0.3, "C36": 0.28}, "work_function_eV": {"the_layer_alone": 5.38, "with_it": 3.37}, "wavenumbers_cm-1": "66i 61 82 83 97 101 111 115 129 139 142 168 189 201 204 218 229 239 252 254 263 268 271 291 295 315 340 341 352 403 423 448 449 477 488 509 512 548 636 764 810 825 864 895 895 899 946 966 977 992 997 1023 1057 1061 1083 1084 1089 1126 1139 1152 1155 1167 1174 1207 1218 1284 1285 1298 1319 1331 1338 1345 1359 1361 1375 1390 1393 1404 1406 1420 1424 1426 1428 1431 1432 1437 1440 1442 1446 1452 1454 1457 1468 2841 2875 2878 2897 2900 2905 2921 2926 2945 2953 2973 3006 3010 3012 3016 3017 3017 3023 3030 3040 3048 3055 3057 3076", "to_the_nearest_spectators_Å": ["Cu1–H(l) 1.75", "H26–H(l) 1.97", "H39–H(l) 2.04"], "structure_Å": "Cu1 0.00 0.00 0.41; C2 -1.91 -2.56 3.16; H3 -2.93 -2.71 2.76; H4 -1.69 -1.49 3.12; H5 -1.89 -2.90 4.21; C6 -0.93 -3.35 2.29; H7 -1.23 -4.42 2.36; O8 -1.00 -2.95 0.95; C9 0.51 -3.21 2.80; H10 0.88 -2.23 2.48; H11 0.52 -3.24 3.91; N12 1.53 -4.22 2.34; C13 2.85 -3.77 2.86; H14 2.81 -3.72 3.96; H15 3.10 -2.79 2.45; H16 3.62 -4.49 2.55; C17 1.23 -5.55 2.94; H18 1.22 -5.45 4.04; H19 0.26 -5.92 2.59; H20 2.01 -6.26 2.64; C21 3.39 1.88 2.37; H22 4.38 2.15 1.98; H23 3.23 2.44 3.30; H24 3.41 0.80 2.60; C25 2.31 2.26 1.37; H26 2.53 3.31 1.08; O27 2.36 1.45 0.16; C28 0.87 2.37 1.89; H29 0.90 2.98 2.82; H30 0.28 2.96 1.17; N31 0.09 1.13 2.16; C32 0.70 0.38 3.28; H33 0.89 1.05 4.14; H34 1.64 -0.08 2.96; H35 0.01 -0.41 3.60; C36 -1.28 1.56 2.59; H37 -1.22 2.12 3.55; H38 -1.91 0.67 2.74; H39 -1.73 2.20 1.84; Cu(s) -0.36 -0.27 -1.96; Al(s) -2.00 1.32 -1.19; Al(s) 1.18 1.59 -1.30; Al(s) -1.49 -2.24 -0.56; Al(s) 1.56 -1.53 -0.87; Al(s) 1.60 -4.43 0.19; Al(s) 3.92 0.68 -0.63; H(l) 1.39 -1.02 0.75; H(l) 1.69 3.72 -0.66; H(l) -1.66 2.59 -0.17"}}, "notes": ["On the clean face, the Cu–O distance is already 2.28 Å in the minimum before the saddle, which is past what counts as a bond. "], "doubts": ["Some of these results are doubtful; see the notes after them."], "notes_on_the_results": {"doubts": ["Cu(dmap)2*, with the layer, moves an atom of the slab by about 1.55 Å, so it doesn't simply lie on the face as that was cut.", "Cu(dmap)2* is 0.75 eV higher in rev-vdW-DF2 in the lowest pose found with no bond past the usual limit.", "In rev-vdW-DF2 1 of 6 starts of Cu(dmap)2* didn't stay as they were. The lowest of those became Cu(dmap)* + dmap*, 0.32 eV above the given state, which may be short-lived.", "On PET-MAD 26 of 112 starts of Cu(dmap)2* broke up, so it may split where it reaches the slab, as most of those starts put it in a ready hole in the layer. Its state is only the lowest that stayed whole.", "Cu(dmap)2* on the clean face is 0.27 eV higher in rev-vdW-DF2 in the lowest pose found with no bond past the usual limit.", "The top, with the layer, moves an atom of the slab by about 1.61 Å, so it doesn't simply lie on the face as that was cut."]}, "run_times": ["a search for a fragment's layers with the learned potential PET-MAD (153 atoms): 3,264 s on 16 vCPUs (AMD EPYC).", "anneals by molecular dynamics, and relaxations with a learned potential, and not DFT (140 atoms): 100 s on one shared H100.", "relaxations with a learned potential, and not DFT (140 atoms): 2 s on one shared H100.", "rev-vdW-DF2 relaxation of a slab in our DFT code, 5 runs (140 atoms): 81 to 198 s each on 16 vCPUs (AMD EPYC, Intel Xeon).", "rev-vdW-DF2 single point on a slab in our DFT code, with a search for lower electronic states, 4 runs (140 to 179 atoms): 32 to 462 s each on 16 vCPUs (AMD EPYC, Intel Xeon).", "a search for a fragment's poses with the learned potential PET-MAD (149 atoms): 1,717 s on 16 vCPUs (AMD EPYC).", "a search for a step's saddles with the learned potential PET-MAD, 4 runs (149 to 179 atoms): 771 to 3,804 s each on 16 vCPUs (AMD EPYC).", "a search for a fragment's poses among spectators with the learned potential PET-MAD (179 atoms): 3,561 s on 16 vCPUs (AMD EPYC).", "rev-vdW-DF2 search for a saddle and its ends in our DFT code, with the learned potential PET-MAD choosing the steps, 5 runs (179 atoms): 489 to 14,455 s each on 16 vCPUs (AMD EPYC, Intel Xeon, Intel Xeon Platinum 8259CL).", "r²SCAN+rVV10 single point on a slab in our DFT code, with a search for lower electronic states, 2 runs (140 to 179 atoms): 163 to 328 s each on 16 vCPUs (AMD EPYC, Intel Xeon).", "optB88-vdW single point on a slab in our DFT code, with a search for lower electronic states, 2 runs (140 to 179 atoms): 118 to 181 s each on 16 vCPUs (AMD EPYC, Intel Xeon).", "RPBE single point on a slab in our DFT code, with a search for lower electronic states, 2 runs (140 to 179 atoms): 58 to 101 s each on 16 vCPUs (AMD EPYC).", "rev-vdW-DF2 force constants of an adsorbate by finite differences in our DFT code, 7 runs (179 atoms): 703 to 999 s each on 16 vCPUs (AMD EPYC)."]}